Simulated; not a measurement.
{"formula": "C15H7NO3S", "space_group": "P-1", "property": "orbital make-up of the electronic states", "method": {"name": "r²SCAN+rVV10, with Löwdin's projections of the states", "program": "our DFT code", "known_error": "In our tests on 61 crystals, our DFT code and VASP agreed within 0.05 eV on a centre and 1 point on a share nine times in ten, but another choice of orbitals often changes a share by 10 to 60% of itself, and typically moves a centre by 0.1 eV, or by 0.3 for an early metal's d and 0.7 for a metal's p."}, "notes": ["Our DFT code projects the states on free atoms' orbitals, made orthogonal by Löwdin's method, and our own script averages over energy, so counts and shares are approximate.", "A shell's centre is the mean energy of the middle 80% of its filled states, over all its element's atoms, and its marks are the means around their 10% and 90% points. Its count includes its share of the bonds, so a formally empty shell has one too.", "Energies are from the valence-band top, and states are counted down to −12 eV. A shell may have gaps between its marks, so its centre is a mean and needn't be a level. Weight in a distant band can pull a mark far out, and the centre too.", "The shares of the highest filled and the lowest empty state are means over any states that are degenerate with them. Those within 0.3 eV can differ, since a flatter band nearby can outweigh that state.", "The rest of the states lies in shells that aren't named, such as most elements' outer s, or in no orbital, as between the atoms."], "caution": "Some of these results are doubtful; see the notes after them.", "values": {"filled_shells": {"C 2p": {"electrons_per_atom": 2.7, "centre_eV": -5.02, "lower_mark_eV": -9.8, "upper_mark_eV": -1.3}, "H 1s": {"electrons_per_atom": 0.7, "centre_eV": -6.39, "lower_mark_eV": -10.2, "upper_mark_eV": -3.7}, "O 2p": {"electrons_per_atom": 4.4, "centre_eV": -3.73, "lower_mark_eV": -8.5, "upper_mark_eV": -1.1}, "N 2p": {"electrons_per_atom": 1.8, "centre_eV": -8.34, "lower_mark_eV": -9.1, "upper_mark_eV": -7.0}, "S 3p": {"electrons_per_atom": 3.7, "centre_eV": -3.68, "lower_mark_eV": -7.6, "upper_mark_eV": -0.4}}, "shares_within_0.3_eV_of_the_valence_band_top_percent": {"C 2p": 64, "S 3p": 27, "O 2p": 7, "the rest": 1}, "shares_within_0.3_eV_of_the_conduction_band_bottom_percent": {"O 2p": 40, "C 2p": 31, "N 2p": 24, "S 3p": 1, "the rest": 3}, "shares_of_the_highest_filled_state_percent": {"C 2p": 63, "S 3p": 30, "O 2p": 6, "the rest": 1}, "shares_of_the_lowest_empty_state_percent": {"O 2p": 40, "C 2p": 32, "N 2p": 24, "S 3p": 1, "the rest": 3}}, "structure": {"cell": {"a": 7.102, "b": 7.003, "c": 12.661, "alpha": 75.43, "beta": 77.74, "gamma": 71.31}, "sites": [["C", "2i", -0.0026, 0.0444, 0.3396], ["C", "2i", 0.1102, 0.5741, 0.2649], ["C", "2i", 0.1323, 0.079, 0.2687], ["C", "2i", 0.1639, 0.4653, 0.3655], ["C", "2i", 0.256, 0.6297, 0.1788], ["C", "2i", 0.2641, 0.2283, 0.0822], ["C", "2i", 0.2951, 0.1171, 0.1879], ["C", "2i", 0.3491, 0.9156, 0.862], ["C", "2i", 0.3645, 0.4145, 0.3811], ["C", "2i", 0.3774, 0.3814, 0.8921], ["C", "2i", 0.3808, 0.8056, 0.9689], ["C", "2i", 0.4243, 0.2663, 0.0023], ["C", "2i", 0.4584, 0.5748, 0.1947], ["C", "2i", 0.4921, 0.0442, 0.2148], ["C", "2i", 0.4897, 0.533, 0.7019], ["H", "2i", 0.0436, 0.3874, 0.7499], ["H", "2i", 0.054, 0.4168, 0.4311], ["H", "2i", 0.1214, 0.9872, 0.5978], ["H", "2i", 0.1139, 0.2911, 0.0602], ["H", "2i", 0.1993, 0.9669, 0.8394], ["H", "2i", 0.3342, 0.5767, 0.6894], ["H", "2i", 0.482, 0.0431, 0.7032], ["O", "2i", 0.2034, 0.4419, 0.8722], ["O", "2i", 0.2887, 0.2553, 0.5608], ["O", "2i", 0.4022, 0.7438, 0.4988], ["N", "2i", 0.4213, 0.3013, 0.4877], ["S", "2i", 0.1685, 0.7645, 0.0567]], "relaxed_in": "r²SCAN+rVV10", "starting_structure": "a measured one from the Crystallography Open Database"}, "ground_state": {"method": "r²SCAN+rVV10", "program": "our DFT code", "energy_above_hull_meV_per_atom": 426, "magnetic_order": "none"}, "notes_on_the_results": {"notes": ["What a shell has below the lowest energy that is counted, as in the 2s bands of N, O and F, is left out, so its count can be short. That limit may run through a band here, so the marks and centres of H 1s may depend on it.", "The remaining notes are on the crystal's structure and ground state.", "Its volume ends 6% smaller than in the measured structure from which it began. The calculation leaves out thermal and zero-point expansion.", "In our tests on crystals of molecules, so narrow a gap in r²SCAN+rVV10 was typically 25 to 40% narrower than HSE06's, which may itself be too narrow."]}, "run_times": {"this_property": ["Our DFT code, r²SCAN+rVV10 single point with density of states (54 atoms, 48 k-points, 405-point k-mesh for the density of states): 1.9 min on 16 vCPUs (AMD EPYC)."]}}